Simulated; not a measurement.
{"formula": "Sr2Ni3CuGe2", "space_group": "P3m1", "property": "optical response and colour of a metal", "method": {"name": "r²SCAN", "program": "dft", "known_error": "In our tests on 21 metals, its reflectance near 633 nm missed the measured one by 4 percentage points in the median, but by 19 to 28 in copper, TiN and AuAl₂, and in an earlier test by 38 in VN."}, "notes": ["The spectrum is that of independent particles, without local fields or spin–orbit coupling. The free electrons' damping isn't calculated, but taken as 0.1 eV. The transitions between bands are smeared by 0.1 eV, and their lifetimes, which would smooth peaks and dips, are left out.", "A reflectance is a flat surface's at normal incidence, and the colour is that of its mirror reflection in daylight. They and ε are means over polarisations. The film is free-standing and has that mean ε, and the sunlight is AM1.5G. The sphere is far smaller than the wavelength, and a value for a range is a mean over photon energy.", "The lowest plasmon is taken as the first energy at which ε₁ rises through zero with an ε₂ under 2, or under 5 if that zero is sharp. The strongest peak of energy loss can lie far higher. Over 8 eV ε₁ often grazes zero, so the plasmon can be many eV wide, and another zero could have counted. Its energy hasn't been tested against measurement."], "structure": {"cell": {"a": 4.122, "c": 10.508}, "sites": [["Sr", "1a", 0, 0, 0], ["Sr", "1b", "1/3", "2/3", 0.4934], ["Ni", "1a", 0, 0, 0.2771], ["Ni", "1a", 0, 0, 0.7168], ["Ni", "1b", "1/3", "2/3", 0.2113], ["Cu", "1b", "1/3", "2/3", 0.7833], ["Ge", "1c", "2/3", "1/3", 0.2447], ["Ge", "1c", "2/3", "1/3", 0.7317]], "relaxed_in": "r²SCAN", "starting_structure": "a calculated one from the Open Quantum Materials Database"}, "values": {"unscreened_plasma_energy_of_free_electrons_eV": 4.97, "least_unscreened_plasma_energy_over_polarisations_eV": 0.8, "polarisation_of_plasmon_and_onset": "across c", "lowest_plasmon_eV": 12.24, "interband_onset_eV": null, "reflectance_percent": {"450 nm": 42, "550 nm": 43, "633 nm": 52, "650 nm": 53}, "permittivity_at_633_nm": {"ε1": -2.5, "ε2": 9.2}, "interband_ε2": {"0.5 eV": 35, "0.75 eV": 13, "1 eV": 8.3, "1.25 eV": 10, "1.5 eV": 13, "2 eV": 8.6, "3 eV": 6.8, "5 eV": 4.6}, "plasmonic_quality_−ε1/ε2_at_633_nm": 0.28, "colour_CIELAB": {"L*": 73, "a*": 3, "b*": 3, "C*": 4}, "sunlight_absorbed_by_an_opaque_piece_percent": 43, "daylight_through_a_10_nm_film_percent": 43, "width_of_hyperbolic_range_eV": 0.6, "absorption_of_a_small_sphere_in_water_um2_per_um3": {"400 to 700 nm": 29, "700 to 1350 nm": 6.2}, "mean_interband_ε2_from_800_to_2500_nm": 13}, "ground_state": {"method": "r²SCAN", "program": "dft", "energy_above_hull_meV_per_atom": 32, "magnetic_order": "none"}, "notes_on_the_results": {"notes": ["The free electrons' plasma energy is 4.97 eV (6.1 across c and 0.8 along c). The plasmon is given for light polarised across c, where the crystal conducts best. That polarisation's ε₁ first rises through zero at 3.48 eV, but with an ε₂ of 4.9 that is too damped to count as a plasmon. With such a loss a zero counts only if its width is under a fifth of its energy, and this one's width is 1.79 eV. The lowest zero that is sharp, or has little loss, is the plasmon at 12.24 eV.", "Up to 8 eV, the mean ε₂ of the transitions between bands has local peaks of 14 at 1.4 eV, 6.6 at 4.3 eV and 5.5 at 6.0 eV. For light polarised across c, the ε₂ of the transitions between bands is already over 1 at 0.3 eV, the lowest energy that is looked at, so no onset is given. A clear window, in which it stays under 1 just above the plasmon, is looked for only where the plasmon lies under 5 eV.", "At 633 nm, by axis, ε is −5.1 + 7.6i across c and 2.7 + 12i along c. Depending on the polarisation, it reflects 56% across c and 42% along c, a contrast of 14 points.", "Between 0.5 and 5 eV, a small sphere of it in water absorbs with its most prominent peak at 3.24 eV, where its cross-section for each volume is 50 μm² per μm³ and ε is −1.5 + 5.4i for the polarisation that absorbs most. By 5 eV that cross-section has risen further, to 69. The sphere's plasmon needs ε₁ near −3.5 and a small ε₂.", "From 0.75 eV to 1.35 eV the crystal is hyperbolic: ε₁ is negative for one polarisation and positive for another, and in both larger in size than ε₂. The loss matters least at 0.88 eV, where ε is −47 + 18i across c and 12 + 4.6i along c. Its lower end is set by the positive ε₁, and just beyond it ε is 6.7 + 7.5i along c. Its upper end is set by the positive ε₁, and just beyond it ε is 18 + 18i along c."]}, "run_times": {"this_property": ["r²SCAN single point with independent-particle optics (8 atoms, 432 k-points, 133 bands, k·p interpolation between the k-points): 1.8 min on 4 vCPUs (AMD EPYC)."]}}